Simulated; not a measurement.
{"formula": "C7H7NO6Zn", "space_group": "C2/c", "property": "Bader charges", "method": {"name": "r²SCAN+rVV10, with Bader's analysis of the density", "program": "our DFT code", "known_error": "In our tests on over 100 crystals, our DFT code's and VASP's mean charges of an element differed by 0.01 e in the median, and by about 0.3 e at most, in perchlorates, where our DFT code's match a calculation with all the electrons."}, "notes": ["Sites are numbered by element in the order of the structure's list, and are given only where an element's atoms differ by 0.05 e or more.", "A Bader charge is not an oxidation state: in a salt it's usually smaller, and in an alloy it also counts how the atoms share the space.", "Our own script averages the atoms' charges, and gives any maximum of the density on a bond between two like atoms of a non-metal or metalloid to those atoms.", "The remaining notes are on the crystal's structure and ground state.", "The gap in r²SCAN+rVV10 is typically 20 to 30% too narrow, by our tests."], "values": {"mean_charges_e": {"N": -1.32, "H": 0.43, "Zn": 1.4, "C": 0.64, "O": -1.26}, "charges_of_unlike_sites_e": {"H1": 0.13, "H2": 0.65, "H3": 0.64, "H4": 0.14, "C1": -0.03, "C2": 0.54, "C3": -0.01, "C4": 1.73}, "mean_basin_volumes_Å3": {"N": 12.8, "H": 3.1, "Zn": 9.3, "C": 8.1, "O": 16.1}}, "structure": {"cell": {"a": 9.986, "b": 11.892, "c": 7.042, "beta": 106.44}, "sites": [["N", "4e", 0, 0.1577, 0.25], ["H", "4e", 0, 0.8327, 0.25], ["H", "8f", 0.0735, 0.4019, 0.6216], ["H", "8f", 0.1101, 0.2743, 0.6042], ["H", "8f", 0.1964, 0.1493, 0.2112], ["Zn", "4e", 0, 0.3428, 0.25], ["C", "4e", 0, 0.9238, 0.25], ["C", "8f", 0.1108, 0.0999, 0.2318], ["C", "8f", 0.1171, 0.017, 0.7371], ["C", "8f", 0.246, 0.0779, 0.7282], ["O", "8f", 0.0395, 0.3324, 0.548], ["O", "8f", 0.1424, 0.4773, 0.2527], ["O", "8f", 0.2413, 0.1823, 0.7034]], "relaxed_in": "r²SCAN+rVV10", "starting_structure": "a measured one from the Crystallography Open Database"}, "ground_state": {"method": "r²SCAN+rVV10", "program": "our DFT code", "energy_above_hull_meV_per_atom": 139, "magnetic_order": "none"}, "run_times": {"this_property": ["Our DFT code, r²SCAN+rVV10 single point with Bader charges (44 atoms, 96 k-points): 26 s on 16 vCPUs (AMD EPYC)."]}}